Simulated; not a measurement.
{"formula": "CaLaMnMoO6", "space_group": "Pc", "property": "lattice thermal conductivity", "of": {"temperature_K": 600}, "method": {"name": "the phonons' Boltzmann equation with three-phonon, four-phonon and isotope scattering but none by spins, and wave-like tunnelling between branches, on forces from r²SCAN+U", "program": "The DFT code, phono3py 4.13 and FourPhonon 1.3, with our own scripts for the force constants", "known_error": "Our test against measurement left out runs that failed such a check."}, "notes": ["The crystal is taken as perfectly ordered, and any mixing of its elements on one kind of site, as in a solid solution, would usually lower the conductivity, and greatly if their masses differ widely.", "The forces are those of the antiferromagnetic state that was calculated, at 0 K. Heat that the spins carry is left out, and so is their scattering of phonons. That scattering would lower the lattice's part, above all where the spins are disordered. In our test at 300 K, MnF₂, MnO and MnTe, and NiO and Fe₂O₃ with a U, came out at 0.7 to 1.4 times their measured conductivities, but Cr₂O₃ at 3.4 times.", "Wavevectors q are in the reciprocal axes of the conventional cell.", "The remaining notes are on the crystal's structure and ground state.", "The gap in r²SCAN+U may be too narrow, but a U on Mo or W can also open a gap in a crystal that is really a metal.", "r²SCAN+U can choose the wrong magnetic order, or give one to a crystal that really has none."], "caution": "Some of these results are doubtful; see the notes after them.", "structure": {"cell": {"a": 5.546, "b": 5.689, "c": 9.665, "beta": 124.23}, "sites": [["Ca", "2a", 0, 0.1949, 0], ["La", "2a", 0.4699, 0.2994, 0.4898], ["Mn", "2a", 0.2326, 0.2482, 0.7446], ["Mo", "2a", 0.732, 0.2486, 0.244], ["O", "2a", 0.0725, 0.0547, 0.2931], ["O", "2a", 0.3871, 0.4419, 0.1941], ["O", "2a", 0.5003, 0.0273, 0.6963], ["O", "2a", 0.5922, 0.2834, 0.003], ["O", "2a", 0.8852, 0.2127, 0.4884], ["O", "2a", 0.9619, 0.4703, 0.7984]], "relaxed_in": "r²SCAN+U (U = 1.7 eV on Mn and 2.7 eV on Mo)", "starting_structure": "a calculated one from the Alexandria database"}, "values": {"conductivity_W_per_m_K": null}, "ground_state": {"method": "r²SCAN+U", "program": "dft", "energy_above_hull_meV_per_atom": 13, "magnetic_order": "antiferromagnetic"}, "notes_on_the_results": {"notes": ["Those differ slightly, which adds to the error of any difference between the runs, and can by itself fail a check.", "The conductivity isn't settled, since the fitted force constants miss the cubic forces by 27.1%, where the limit is 25%. That is a failure of the fit, which in a magnet or a metal can come of the electrons changing their state as the atoms move.", "The solution itself came to 1.58 W/(m K), as a mean over directions. That and the figures below may be far off, and count as no values. The force constants were fitted to the forces in 70 randomly displaced supercells, with Born charges found by perturbation theory with PBEsol+U, on the crystal as relaxed in that, with a U of 3.9 eV on Mn and 4.38 eV on Mo.", "By direction, the solution came to 1.67 W/(m K) along a, 1.44 along b and 1.60 along c.", "The heat capacity is 3.11 MJ/(m³ K). In displacements as large as classical thermal motion's, the cubic forces are 24% of the harmonic ones. The strongest bonds set that figure, which says little of a loosely held atom. Over all the modes, most of which carry little heat, the phonons' widths are on average 8.0% of their frequencies. Four-phonon collisions make 12% of the scattering of those that carry the heat.", "Half of the heat is carried by phonons below 51 cm⁻¹, and nine tenths below 217, in a spectrum that reaches 707. Half is carried by free paths of over 11 nm, in modes that hold 0.32% of the heat capacity. Half is carried by phonons that are faster than 3.0 km/s, and half by those that live longer than 3.4 ps. These medians follow whichever modes still carry the heat, so more scattering can raise them.", "By frequency, in steps of 50 cm⁻¹ from zero, the shares of the heat are 45, 36, 3, 5, 3, 2, 1 and 1%, with 4% above 400. By branch, counted from the lowest at each wavevector, the first 6 carry 22, 29, 24, 3, 2 and 1%, and the other 54 together 18%.", "These are the 8 modes with the largest shares of the heat on this mesh of 315 wavevectors, each with its number of equivalent wavevectors, its frequency, speed and lifetime, and their joint share: branch 3 at q = (1/9, 0, −1/5), ×2, 47 cm⁻¹, 5.9 km/s, 6.9 ps, 5.0%; branch 3 at q = (1/9, 0, 0), ×2, 52 cm⁻¹, 6.1 km/s, 5.5 ps, 4.6%; branch 2 at q = (0, 0, 1/5), ×2, 29 cm⁻¹, 3.4 km/s, 15 ps, 3.8%; branch 3 at q = (0, 0, 1/5), ×2, 51 cm⁻¹, 5.8 km/s, 4.8 ps, 3.6%; branch 2 at q = (0, 1/7, 0), ×2, 31 cm⁻¹, 3.6 km/s, 9.8 ps, 3.2%; branch 2 at q = (1/9, 0, −1/5), ×2, 26 cm⁻¹, 3.2 km/s, 12 ps, 2.7%; branch 1 at q = (0, 0, 1/5), ×2, 29 cm⁻¹, 3.4 km/s, 10 ps, 2.7%; branch 3 at q = (0, 1/7, 0), ×2, 49 cm⁻¹, 5.2 km/s, 3.7 ps, 2.6%. The modes nearest Γ also stand for the longer waves that the mesh misses, so their shares, and those of the lowest frequencies, depend on the mesh.", "It would be 7% higher without four-phonon scattering, the same with one isotope of each element, and the same by relaxation times, which treat every collision as resisting the flow. Tunnelling between modes gives 48% of it, or 0.75 W/(m K), which is left out of the shares of the heat above. Our own correction for the longest sound waves, which phono3py's mesh samples poorly, gives 11% of the conductivity. In grains of 100 nm, whose walls scatter every phonon, it is 1.45 W/(m K), or 92% as much. That includes 0.75 W/(m K) of tunnelling, which was calculated again with the walls' scattering added to the modes' widths. Of the heat in those grains, tunnelling aside, half is carried below 52 cm⁻¹ and nine tenths below 247, and the lowest three branches carry 71%. With tunnelling, the conductivity within such a grain is 1.53 W/(m K) along a, 1.35 along b and 1.45 along c. Tunnelling isn't calculated again for the mean values without four-phonon scattering and with one isotope of each element, but is held at 0.75 W/(m K).", "By the fitted force constants, the lowest optical mode at Γ is 83 cm⁻¹, moving the atoms mostly along a, with 60% of its kinetic energy on La, 23% on Mo and 14% on O; and the lowest mode of the waves that double the cell, at q = (1/2, 1/2, 1/2), is 60 cm⁻¹, with 63% of its kinetic energy on La, 14% on O and 13% on Mo. A mode can be low because its atoms are heavy, so these shares needn't show which atom is held most loosely.", "At 600 K its phonons are strongly damped. Heat then also shifts their frequencies, which is left out, and can change the value by a third or more.", "A separate calculation of its harmonic spectrum, by frozen waves, found no imaginary mode at its own wavevectors."]}, "run_times": {"this_property": ["Drawing of randomly displaced supercells: 5 s on 4 vCPUs (AMD EPYC).", "r²SCAN+U single point, 73 runs (spin-polarised): from 45 s (120 atoms, 4 k-points) to 29 min (200 atoms, 12 k-points) on 16 vCPUs, summing to 7.1 h.", "r²SCAN+U single point (200 atoms, 4 k-points, spin-polarised): 20 min on 32 vCPUs (Intel Xeon).", "PBEsol+U single point, 2 runs (40 atoms, 16 k-points, spin-polarised): 59 to 87 s each on 4 vCPUs (Intel Xeon).", "PBEsol+U single point (40 atoms, 75 k-points, spin-polarised): 63 s on 16 vCPUs (Intel Xeon).", "PBEsol+U search for the lowest filling of the orbitals (40 atoms, 9 k-points, spin-polarised, light settings): 8.1 min on 4 vCPUs (Intel Xeon).", "PBEsol+U relaxation (40 atoms, 16 k-points, spin-polarised, 7 steps): 41 s on 16 vCPUs (Intel Xeon).", "PBEsol+U single point with band energies, 3 runs (40 atoms, 75 k-points, spin-polarised): from 50 s (bands at 29 k-points) to 2.8 min (bands at 69 k-points) on 16 vCPUs, summing to 5.0 min.", "PBEsol+U DFPT permittivity and Born charges with their ground state (40 atoms, 60 k-points, further k-points of its own for the field's response, spin-polarised): 13 min on 16 vCPUs (Intel Xeon).", "phono3py and FourPhonon, phonon Boltzmann transport with three-phonon scattering and randomly sampled four-phonon processes, after a fit of force constants to given forces (20 atoms, 315 three-phonon q-points): 12 min on 16 vCPUs (AMD EPYC).", "Together these used 134 vCPU-hours."]}}